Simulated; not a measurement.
{"formula": "RaGa2Sb2O7", "space_group": "R32", "property": "relaxed structure and formation energy", "method": {"name": "r²SCAN", "program": "dft", "known_error": "On oxides and halides in our tests, it missed measured formation enthalpies by 0.07 eV per atom and volumes by 1% on average."}, "notes": ["A learned potential took the relaxation's first steps, and DFT finished it. No distortion of lower symmetry was looked for, except any that an order of spins or orbitals brings, so the crystal may be unstable against one.", "The values with spin–orbit coupling rest on a further run, with no atom moved. All the others leave it out.", "The hull is built from a list of measured and predicted phases of these elements, in the same method. Most of those were relaxed by a learned potential and then loosely by DFT, which in a few left the potential's cell as it was.", "A label such as O1 counts that element's sites, in the structure's order.", "The formation energy is relative to bcc Ra, α-Ga, rhombohedral Sb and O₂ molecules.", "Our list of phases has no other structure of this formula, so none was compared.", "Nearly all the compounds of Ra from which the hull is built are copies of like elements' compounds, so a missing competing phase is likelier than usual.", "Radium has no stable isotope, so this crystal is radioactive.", "The gap in r²SCAN is typically 20 to 30% too narrow, by our tests."], "structure": {"cell": {"a": 5.567, "c": 25.042}, "sites": [["Ra", "3a", 0, 0, 0], ["Ga", "6c", 0, 0, 0.4286], ["Sb", "6c", 0, 0, 0.2223], ["O", "3b", 0, 0, 0.5], ["O", "18f", 0.0086, 0.4154, 0.9316]], "relaxed_in": "r²SCAN", "before_relaxation": {"source": "a guess, made by putting other elements into another crystal's structure, with its cell estimated from like compounds, by learned potentials and a fit to DFT's volumes", "space_group": "R32", "cell": {"a": 5.543, "c": 24.877}, "sites": [["Ra", "3a", 0, 0, 0], ["Ga", "6c", 0, 0, 0.4282], ["Sb", "6c", 0, 0, 0.2205], ["O", "3b", 0, 0, 0.5], ["O", "18f", 0.0112, 0.4136, 0.9316]]}}, "values": {"formation_energy_eV_per_atom": -2.012, "energy_above_hull_meV_per_atom": 0, "cohesive_energy_eV_per_atom": 4.69, "band_gap_eV": 3.72, "gap_is_direct": false, "least_direct_gap_eV": 3.9, "density_g_per_cm3": 5.34, "volume_Å3_per_atom": 18.67, "magnetic_order": "none", "formation_energy_with_spin_orbit_eV_per_atom": -2.006, "band_gap_with_spin_orbit_eV": 3.71, "least_direct_gap_with_spin_orbit_eV": 3.89, "dimensions_of_bonding": 3, "is_polar": false, "nearest_neighbours_Å": {"Ga–O": 1.79, "Sb–O": 1.96, "Ra–O": 2.86}, "neighbours": {"Ra": "6 O at 2.86 Å [RaO₆ trigonal prism; 6 more O at 3.70 Å]", "Ga": "4 O (1 at 1.79 and 3 at 1.85 Å) [GaO₄ tetrahedron]", "Sb": "3 O at 1.96 Å [SbO₃ trigonal pyramid]", "O1": "2 Ga at 1.79 Å (180° apart)", "O2": "1 Ga at 1.85 Å, 1 Sb at 1.96 Å (Ga–O–Sb 117°) and 1 Ra at 2.86 Å"}, "shortest_distances_of_other_pairs_Å": {"Ga–Sb": 3.24, "Ga–Ga": 3.58}, "lowest_mixture_of_other_formulas": [{"formula": "RaSb2O6", "space_group": "P-31m", "share_of_atoms": 0.45, "formation_energy_eV_per_atom": -2.045, "structure_is_by_analogy": true}, {"formula": "Ra2Ga6O11", "space_group": "Pnnm", "share_of_atoms": 0.317, "formation_energy_eV_per_atom": -2.333, "structure_is_by_analogy": true}, {"formula": "Ga2O3", "space_group": "C2/m", "share_of_atoms": 0.167, "formation_energy_eV_per_atom": -2.087, "structure_is_from": "the Materials Project"}, {"formula": "Sb", "share_of_atoms": 0.067}], "energy_above_that_mixture_meV_per_atom": -5}, "notes_on_the_results": {"notes": ["Through its 6 O, Ra shares corners with 6 Ga and 6 Sb. Through its 4 O, Ga shares corners with 3 Ra, 1 Ga (Ga–O–Ga 180°) and 3 Sb. Through its 3 O, Sb shares corners with 3 Ra and 3 Ga.", "The relaxed crystal is itself among the listed phases, one built by analogy with a form of BaGa₂Sb₂O₇.", "No moments survive from a start with parallel spins.", "The band gap is indirect, from Γ to a point near k = (0.34, 0.34, 0). The least direct gap lies at a point near k = (0.34, 0.34, 0). Here k is in the reciprocal axes of the conventional cell."]}, "run_times": {"relaxation_and_ground_state": ["The learned potential PET-MAD, first guess at the structure, which DFT may not use (12 atoms): 13 s on 4 vCPUs (AMD EPYC).", "r²SCAN single point, 3 runs (12 atoms): from 19 s (36 k-points) to 41 s (49 k-points, spin-polarised) on 4 vCPUs (Intel Xeon), summing to 94 s.", "r²SCAN relaxation (12 atoms, 49 k-points, 6 steps): 90 s on 4 vCPUs (Intel Xeon).", "r²SCAN single point with band energies, 3 runs (12 atoms, 49 k-points): from 22 s (bands at 12 k-points) to 34 s (bands at 30 k-points) on 4 vCPUs (Intel Xeon), summing to 87 s.", "r²SCAN+SOC single point with band energies (12 atoms, 36 k-points, bands at 10 k-points): 34 s on 16 vCPUs (Intel Xeon).", "Together these used 28 vCPU-minutes."]}}